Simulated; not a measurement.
{"property": "capture of carriers at a defect's level", "host": "4H-SiC", "formula": "SiC", "space_group": "P6_3mc", "defect": "B on a site of C next to an interstitial C", "symbol": "B_C–C_i", "level": "(+1/0)", "lies_on": "the quasi-cubic site of C", "method": "Every value is calculated by DFT, and not measured, in our plane-wave PAW DFT code. Each is under its method's name: the screened hybrid HSE06; DD-r²SCAN, which is r²SCAN with a share of 1/ε∞ = 0.151 of unscreened exact exchange; the middle-range hybrid HISS; or plain r²SCAN, whose gap is too narrow. The cell has 160 sites, on r²SCAN's lattice, with a shifted 2×2×2 k-mesh and smooth cutoffs centred on 390 eV (HSE06, DD-r²SCAN, HISS and r²SCAN). Each charge's start came from a search of many sites, shapes and spins in r²SCAN and HSE06, on an earlier build. HSE06 relaxed those starts. To find two states that a downhill path joins, one charge's structure is then given the other charge and relaxed. Each method relaxed both states at those spins, and followed each along the line through the minima, with closed shells kept unpolarised. Lower electronic states were searched for at both minima's structures, and not at the other points. The points take a looser SCF tolerance than the default, which moved a test's energy by under 0.2 meV. Where the carrier leaves its orbital on the defect, the difference of the two curves is extended as a straight line. Levels have Kumagai and Oba's correction (Phys. Rev. B 89, 195205), and count from that method's own band edges. The ions beyond the cell are added, as a second vibration that a point charge displaces, to the relaxation energies, Huang–Rhys factors, light, barriers and cross-sections. Cross-sections follow Alkauskas, Yan and Van de Walle (Phys. Rev. B 90, 075202), on each method's anharmonic curves. All take HSE06's electron–phonon coupling with the bands within 26 meV of the edge, uncorrected for the cell's charge, and a point charge's Sommerfeld factor at HSE06's harmonic mean mass. That analysis is by our own code. There is no spin–orbit coupling, dispersion term, vibrational entropy or narrowing of the gap by vibrations.", "lab_check": {"result": "This kind missed most of the marks that were set before it was compared with measurements. Only its levels passed. The figures are HSE06's, mostly for Si, Ge and GaN, and no gate oxide or silicon nitride was checked.", "levels": "Passed in HSE06 and DD-r²SCAN, and missed in the other two. 55 of 57 were found, and missed by 0.13 eV on average (10% of the gap), and by up to 0.67. DD-r²SCAN's missed by 0.13, HISS's by 0.18 and r²SCAN's by 0.28. Differences within a host missed by 0.14 eV, which is 90% of their mean size, though those over 0.2 eV had the right sign in 93% of pairs. The only three in oxides (Ga₂O₃ and ZnO) were all about 0.4 eV too shallow (34 to 71% of their depth). HSE06's gaps of GaN and AlN are 8% too narrow, and the other hybrids' 5 to 16% too wide. Oxides' gaps may be further off.", "relaxation_energies": "Missed. 20 were too large by 0.17 eV on average (53% of the measured mean), as an offset and not a factor, and the other hybrids' were larger still. In GaN about 0.07 eV of that comes from how the measured ones are defined. Changes within a host were good to 28%, and those over 0.1 eV had the right sign in 96% of pairs. Ten phonon energies were 37% too low, largely as they leave out the ions beyond the cell.", "light": "Missed. All 16 energies were too low, by 0.45 eV on average (17%; DD-r²SCAN's missed by 12% and HISS's by 11%) and by up to 1.3 in ZnO, though changes over 0.2 eV within a host all had the right sign. Ten widths in GaN were within 11% on average, but their order was unreliable.", "cross_sections": "Missed badly. 30 of 44 got a value. The 16 that release under three times their relaxation energy were off by a median factor of 10, and by up to 10⁵. The other 14 were off by a median factor of about 6,000, and by up to 10¹⁰ or more, nearly all too low, as were all 7 at attractive centres.", "barriers": "Missed. The cross-sections' own had a value for only 11, which missed by 0.02 eV on average, or as much as their size. Of the 16 classical barriers on the curves, 8 were under 0.1 eV, and the rest were 0.12 to 2.3 eV. So a high barrier or a small cross-section here doesn't show that the real capture is slow."}, "known_error": "A random sample, of 69 levels of 25 defects, was repeated in HSE06 in a cell about twice as large, at one k-point. In gaps over 2 eV the levels moved by 0.3% of the gap on average, the relaxation energies by 1.5% of their mean and the barriers by 5% of theirs. In narrower gaps those were 1.3%, 7% and 27%, the last mostly in a few cases. Cross-sections typically moved under twofold, but at worst by over 10⁵ (in Ge). By the later, fuller set of those repeats, about one in nine distances between the minima, and one in seven Huang–Rhys factors, moved by 10% or more. Searching 26 crossings in all coordinates changed their barriers by about 20% of their mean, and lowered 5 by over 0.1 eV. In a small cell, VASP's HSE06 repeated 172 sums of the two relaxation energies to 0.3% of their mean in the wider gaps, and to 0.5% in the narrower. In one more it ended in another electronic state, and was 55% higher. A barrier that rests on an extended curve is rough. Searching 61 defects again, with three times the random moves, found a lower state at 7 of their 183 stable charges (4%).", "definitions": "Q is the mass-weighted distance along the straight line from the higher charge's minimum (x = 0) to the lower's (x = 1). A charge's relaxation energy is its energy at the other's structure above its own minimum. Its phonon energy is from the cell's curvature along Q about that minimum, and its Huang–Rhys factor counts the phonons in its relaxation. A barrier on the curves is the least classical energy at which the two states meet, with the carrier at its band's edge. Tunnelling or a crossing off the line can make a real activation energy far lower, and a repulsive centre's field adds to it. Marcus's is (released − λ)²/4λ, for the mean relaxation energy λ, where the two are within twofold. A capture is inverted if it releases more than the final charge's relaxation energy. Light's energies are vertical ones, between the level and that band's edge. They're given where they lie in the gap and both charges keep the carrier on the defect, and don't show that it glows. A width is at half height, for a Gaussian. It takes one vibration along the line for all those in the cell, and so is narrower than they would give wherever soft and stiff ones both take part. A cross-section is for direct capture by many phonons alone, into one final structure, and is the coefficient over √(3kT/m), with the density-of-states mass. It leaves out capture through excited or hydrogen-like states, other vibrations, Auger capture and light, so a real one can be far larger. The carrier is taken to be in its band, though many oxides trap holes by themselves. A host's atom between the sites, with an empty site beside it, has sometimes just swung aside by about 1 Å, with its bonds whole. A small v is a vacancy.", "notes_with_values_in_HSE06_unless_they_name_another_method": ["Some of these results are doubtful; see the notes after them."], "band_gap_eV": {"HSE06": 3.14, "DD-r²SCAN": 3.5, "HISS": 3.68, "r²SCAN": 2.61}, "level_above_valence_band_eV": {"HSE06": 2.04, "DD-r²SCAN": 2.13, "HISS": 2.27, "r²SCAN": 1.66}, "distance_between_the_minima_u½Å": {"HSE06": 1.21, "DD-r²SCAN": 1.12, "HISS": 1.03, "r²SCAN": 1.17}, "longest_move_of_an_atom_Å": {"HSE06": 0.25, "DD-r²SCAN": 0.22, "HISS": 0.19, "r²SCAN": 0.24}, "part_of_each_relaxation_energy_from_ions_beyond_the_cell_eV": 0.09, "states": [{"charge": 1, "net_spin_μB": 0, "structure_in_HSE06": "One B lies 0.65 Å from a 4-fold site of C, with 1 C at 1.34 Å and 2 Si at 1.91 to 1.92 Å. Of the host's other atoms, these have drawn apart: Si–C from 1.89 to 2.70 Å and C–Si from 1.89 to 2.69 Å.", "relaxation_energy_eV": {"HSE06": 0.56, "DD-r²SCAN": 0.55, "HISS": 0.55, "r²SCAN": 0.53}, "phonon_energy_meV": {"HSE06": 50, "DD-r²SCAN": 54, "HISS": 58, "r²SCAN": 51}, "Huang_Rhys_factor": {"HSE06": 10.0, "DD-r²SCAN": 9.3, "HISS": 8.6, "r²SCAN": 9.3}}, {"charge": 0, "net_spin_μB": 1, "structure_in_HSE06": "One B lies 0.59 Å from a 4-fold site of C, with 1 C at 1.39 Å and 2 Si at 1.87 to 1.90 Å. Of the host's other atoms, these have drawn apart: Si–C from 1.89 to 2.88 Å and C–Si from 1.89 to 2.56 Å.", "relaxation_energy_eV": {"HSE06": 0.44, "DD-r²SCAN": 0.44, "HISS": 0.48, "r²SCAN": 0.4}, "phonon_energy_meV": {"HSE06": 49, "DD-r²SCAN": 51, "HISS": 58, "r²SCAN": 47}, "Huang_Rhys_factor": {"HSE06": 8.0, "DD-r²SCAN": 7.6, "HISS": 7.5, "r²SCAN": 7.4}}], "electron_capture": {"reaction": "B_C–C_i(+1) + e⁻ → B_C–C_i(0)", "centre": "attractive", "energy_released_eV": {"HSE06": 1.1, "DD-r²SCAN": 1.37, "HISS": 1.41, "r²SCAN": 0.95}, "Marcus's_barrier_eV": {"HSE06": 0.18, "DD-r²SCAN": 0.39, "HISS": 0.39, "r²SCAN": 0.13}, "emitted_light_eV": {"HSE06": 0.66, "DD-r²SCAN": 0.93, "HISS": 0.93, "r²SCAN": 0.55}, "its_width_at_0_K_eV": {"HSE06": 0.35, "DD-r²SCAN": 0.37, "HISS": 0.4, "r²SCAN": 0.34}, "absorbed_light_that_frees_the_carrier_eV": {"HSE06": 1.66, "DD-r²SCAN": 1.92, "HISS": 1.96, "r²SCAN": 1.48}, "doubts_on_the_cross_section": "An attractive centre often captures much faster through its hydrogen-like states.", "direct_multiphonon_cross_section_at_300_K_cm²": {"HSE06": 7.7e-17, "DD-r²SCAN": 1.4e-18, "HISS": 3.4e-18, "r²SCAN": 2.8e-16}, "its_range_among_the_hybrids_in_decades": 1.7, "in_HSE06": {"coupling_eV_per_u½Å": 0.028, "coupling_taken_at": "B_C–C_i(0)", "Sommerfeld_factor_at_300_K": 9.5, "coefficient_at_300_K_cm³_per_s": 1.5e-09, "cross_section_cm²": {"150 K": 1.1e-16, "450 K": 8.4e-17}, "its_activation_energy_near_300_K_eV": 0.0}}, "hole_capture": {"reaction": "B_C–C_i(0) + h⁺ → B_C–C_i(+1)", "centre": "neutral", "energy_released_eV": {"HSE06": 2.04, "DD-r²SCAN": 2.13, "HISS": 2.27, "r²SCAN": 1.66}, "barrier_rests_on_an_extended_curve_in": "HSE06", "Marcus's_barrier_eV": {"HSE06": 1.18, "DD-r²SCAN": 1.35, "HISS": 1.52, "r²SCAN": 0.77}, "emitted_light_eV": {"HSE06": 1.48, "DD-r²SCAN": 1.58, "HISS": 1.73, "r²SCAN": 1.13}, "its_width_at_0_K_eV": {"HSE06": 0.46, "DD-r²SCAN": 0.46, "HISS": 0.47, "r²SCAN": 0.44}, "absorbed_light_that_frees_the_carrier_eV": {"HSE06": 2.48, "DD-r²SCAN": 2.57, "HISS": 2.75, "r²SCAN": 2.06}, "doubts_on_the_cross_section": "In HSE06 the capture releases over three times its relaxation energy, where one vibration gives far too little, and other routes usually take over.", "direct_multiphonon_cross_section_at_300_K_cm²": {"HSE06": 5.2e-22, "DD-r²SCAN": 9.6e-23, "HISS": 1.8e-23, "r²SCAN": 7e-20}, "its_range_among_the_hybrids_in_decades": 1.5, "in_HSE06": {"coupling_eV_per_u½Å": 0.013, "coupling_taken_at": "B_C–C_i(+1)", "Sommerfeld_factor_at_300_K": 1.0, "coefficient_at_300_K_cm³_per_s": 4.7e-15, "cross_section_cm²": {"150 K": 1.9e-22, "450 K": 2.2e-21}, "its_activation_energy_near_300_K_eV": 0.07}}, "agreement_between_methods": {"the_level_lies": {"in the gap's upper half": "HSE06, DD-r²SCAN, HISS and r²SCAN"}, "the_lower_barrier_on_the_curves_is": {"the electron's": "HSE06, DD-r²SCAN, HISS and r²SCAN"}, "the_electron's_capture_is": {"inverted": "HSE06, DD-r²SCAN, HISS and r²SCAN"}, "the_hole's_capture_is": {"inverted": "HSE06, DD-r²SCAN, HISS and r²SCAN"}, "range_of_λ_among_the_hybrids_as_percent_of_its_mean": 3}, "atoms_in_HSE06": {"orbital_that_takes_the_carrier": "By Löwdin's projections at x = 0.5 and one k-point, which can make like atoms differ, it has 44% on C1 (mostly p), 9% on B1 (mostly p), 7% on Si1 (mostly p) and 7% on Si2 (mostly p), and 4% on the half of the atoms that is furthest from the defect.", "bonds_and_near_distances_that_change_most_Å_from_+1_to_0": ["Si5–C3 1.888 → 1.939", "C1–B1 1.344 → 1.393", "Si2–B1 1.915 → 1.867", "Si4–C1 1.803 → 1.766", "Si3–C1 1.805 → 1.769", "C2–Si6 1.870 → 1.843"], "columns": "atom | place at x = 0, in Å from the defect's middle | move to x = 1, in Å | moments at x = 0 and 1, in μB | Bader charges likewise", "nearest_atoms": ["B1 | 0.00 0.00 0.00 | 0.00 0.06 0.01 | 0.00 0.09 | -0.12 -0.42", "C1 | 0.01 1.10 0.77 | 0.00 -0.07 0.24 | 0.00 0.35 | -2.27 -2.46", "Si1 | 0.00 -1.57 1.08 | 0.00 0.04 -0.04 | 0.00 0.08 | 2.78 2.76", "Si2 | 0.01 0.47 -1.85 | 0.00 -0.01 0.04 | 0.00 0.06 | 2.80 2.79", "Si3 | -1.69 1.58 1.13 | 0.03 -0.01 0.02 | 0.00 0.04 | 2.89 2.90", "Si4 | 1.71 1.59 1.14 | -0.03 0.00 0.02 | 0.00 0.04 | 2.89 2.90", "Si5 | 0.01 0.52 3.53 | 0.00 0.03 -0.08 | 0.00 0.04 | 2.85 2.81", "C2 | 1.59 1.43 2.98 | 0.05 0.03 0.04 | 0.00 0.02 | -2.83 -2.85", "Si6 | 3.11 0.52 3.57 | 0.01 0.01 0.01 | 0.00 0.01 | 2.88 2.88", "C3 | 0.01 0.52 5.42 | 0.00 0.00 -0.03 | 0.00 0.00 | -2.85 -2.83"]}, "curves_in_HSE06": {"columns": "x | Q in u½Å | the cell's energy in eV above its own minimum, of B_C–C_i(+1) | of B_C–C_i(0). Brackets mark a point that the curve leaves out, as one charge's electrons are changing their state there or before it, and a dash one that wasn't obtained.", "points": ["-2.50 | -3.03 | 2.620 | –", "-1.84 | -2.22 | 1.405 | (2.333)", "-1.19 | -1.44 | 0.591 | 1.423", "-0.55 | -0.67 | 0.132 | 0.776", "0.00 | 0.00 | 0.000 | 0.353", "0.25 | 0.30 | 0.028 | 0.207", "0.50 | 0.61 | 0.115 | 0.096", "0.75 | 0.91 | 0.262 | 0.025", "1.00 | 1.21 | 0.471 | 0.000", "1.60 | 1.93 | 1.214 | 0.157", "2.16 | 2.61 | 2.186 | 0.612", "2.73 | 3.30 | (3.410) | 1.423", "3.28 | 3.97 | (4.935) | 2.724"]}, "host_crystal": {"primitive_cell_Å": ["3.0779 0.0000 0.0000", "-1.5390 2.6655 0.0000", "0.0000 0.0000 10.0772"], "supercell_matrix": [[0, 4, 0], [2, -1, -1], [-5, -2, 0]], "nearest_image_Å": 12.3, "means_over_directions_in_r²SCAN": {"optical_permittivity": 6.64, "static_permittivity": 10.0, "mean_longitudinal_optical_phonon_meV": 121}, "masses_of_one_band_and_valley_in_HSE06": {"electron": {"density_of_states": 0.35, "harmonic_mean": 0.34}, "hole": {"density_of_states": 1.6, "harmonic_mean": 0.68}}}, "notes_on_the_results": {"notes_with_values_in_HSE06_unless_they_name_another_method": ["This B_C–C_i(+1) lies 0.97 eV above the lowest that was found at that charge, which lies on the hexagonal site of C. The level between the two charges' lowest states, which needs a change of site, is at 3.00 eV from the valence band's edge.", "B_C–C_i(0) is never the lowest charge if another defect of the same atoms counts at +1 (a negative U), by at least 0.37 eV: +1 and -1 are equal at 2.63 eV from the valence band's edge, though their lowest states and its own aren't all on one kind of site."]}, "run_times": ["HSE06 relaxation and search for lower electronic states in our DFT code, 4 runs (161 atoms): 21 to 30 s each on one H100.", "HSE06 in our DFT code: both charges' relaxations, the points of both curves, and the searches for lower electronic states (161 atoms): 165 s on one H100.", "HSE06 relaxation of the perfect supercell, and band edges in the primitive cell, in our DFT code (160 atoms): 12 s on one H200.", "HSE06 electron–phonon couplings with the band edges in our DFT code (161 atoms): 90 s on one H100.", "DD-r²SCAN in our DFT code: both charges' relaxations, the points of both curves, and the searches for lower electronic states (161 atoms): 207 s on one H100.", "DD-r²SCAN relaxation of the perfect supercell, and band edges in the primitive cell, in our DFT code (160 atoms): 15 s on one H100.", "HISS in our DFT code: both charges' relaxations, the points of both curves, and the searches for lower electronic states (161 atoms): 235 s on one H100.", "HISS relaxation of the perfect supercell, and band edges in the primitive cell, in our DFT code (160 atoms): 33 s on one H200.", "r²SCAN in our DFT code: both charges' relaxations, the points of both curves, and the searches for lower electronic states (161 atoms): 823 s on 32 vCPUs (AMD EPYC 9755).", "r²SCAN relaxation of the perfect supercell, and band edges in the primitive cell, in our DFT code (160 atoms): 17 s on 32 vCPUs (AMD EPYC)."]}